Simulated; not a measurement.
{"formula": "FeNi6Cu", "space_group": "P-6m2", "property": "relaxed structure and formation energy", "method": {"name": "r²SCAN", "program": "dft", "known_error": "On magnetic metals in our tests, it missed measured formation enthalpies by 0.08 eV per atom and volumes by 2% on average. Its competing phases and elements may have used any of our builds. Put on one zero, their energies agreed within 0.13 meV per atom in nine of ten, but about one magnetic run in fifty ended in another state."}, "notes": ["A learned potential took the relaxation's first steps, and DFT finished it. No distortion of lower symmetry was looked for, except any that an order of spins or orbitals brings, so the crystal may be unstable against one.", "The hull is built from a list of measured and predicted phases of these elements, in the same method. Most of those were relaxed by a learned potential and then loosely by DFT, which in a few left the potential's cell as it was.", "In our tests the cohesive energies of 22 transition metals missed by 0.4 eV per atom on average, and a compound carries its elements' errors in proportion.", "The states at the Fermi level are averaged over about 0.1 eV.", "A label such as Ni1 counts that element's sites, in the structure's order.", "The formation energy is relative to ferromagnetic bcc Fe, ferromagnetic fcc Ni and fcc Cu.", "r²SCAN puts the magnetic metals Cr, Fe and Co too low in energy beside many of their compounds, so one that has been made can seem unstable, most of all where that element is among its competing phases. In our tests, the formation energies of CoSb, Co₂P, Zr₂Co, HfCo₂, FeGe, FeSi and Cr₃Si lay about 0.1 to 0.2 eV per atom above measured ones, but those of Pt's alloys with Cr or Fe (CrPt₃, FePt, FePt₃ and Fe₃Pt) lay about as far below.", "r²SCAN can give a metal moments that are too large, or that the real one lacks, and can choose the wrong order."], "values": {"formation_energy_eV_per_atom": -0.013, "energy_above_hull_meV_per_atom": 54, "cohesive_energy_eV_per_atom": 4.57, "band_gap_eV": 0.0, "states_at_fermi_level_per_eV_per_atom": 0.63, "unenhanced_sommerfeld_coefficient_mJ_per_K2_per_mol_of_atoms": 1.49, "density_g_per_cm3": 9.06, "volume_Å3_per_atom": 10.8, "magnetic_order": "ferromagnetic", "kind_of_order_is_decided_in_this_method": true, "net_moment_μB_per_formula_unit": 7.11, "dimensions_of_bonding": 3, "is_polar": false, "nearest_neighbours_Å": {"Ni–Ni": 2.45, "Ni–Cu": 2.48, "Fe–Ni": 2.49}, "neighbours": {"Fe": "12 Ni at 2.49 Å [anticuboctahedron]", "Ni1": "8 Ni (4 at 2.47, 2 at 2.48 and 2 at 2.49 Å), 2 Cu at 2.48 Å and 2 Fe at 2.49 Å [anticuboctahedron]", "Ni2": "8 Ni (2 at 2.45, 4 at 2.47 and 2 at 2.52 Å), 2 Cu at 2.49 Å and 2 Fe at 2.49 Å [anticuboctahedron]", "Cu": "12 Ni (6 at 2.48 and 6 at 2.49 Å) [anticuboctahedron]"}, "shortest_distances_of_other_pairs_Å": {"Fe–Cu": 3.51}, "lowest_mixture_of_other_formulas": [{"formula": "FeNi8", "space_group": "I4/mmm", "share_of_atoms": 0.675, "formation_energy_eV_per_atom": -0.06, "structure_is_from": "Alexandria"}, {"formula": "FeNi3", "space_group": "Pm-3m", "share_of_atoms": 0.2, "formation_energy_eV_per_atom": -0.13, "structure_is_from": "the Materials Project"}, {"formula": "Cu", "share_of_atoms": 0.125}], "energy_above_that_mixture_meV_per_atom": 54}, "structure": {"cell": {"a": 4.973, "c": 4.034}, "sites": [["Fe", "1a", 0, 0, 0], ["Ni", "3j", 0.5004, 0.4996, 0], ["Ni", "3k", 0.831, 0.169, 0.5], ["Cu", "1d", "1/3", "2/3", 0.5]], "relaxed_in": "r²SCAN", "before_relaxation": {"source": "a calculated one from the Alexandria database", "space_group": "P-6m2", "cell": {"a": 5.023, "c": 4.072}, "sites": [["Fe", "1a", 0, 0, 0], ["Ni", "3j", 0.5008, 0.4992, 0], ["Ni", "3k", 0.8321, 0.1679, 0.5], ["Cu", "1d", "1/3", "2/3", 0.5]]}}, "notes_on_the_results": {"notes": ["Another structure of this formula, one from Alexandria in space group P4/mmm, lies 30 meV per atom below the crystal. That structure has a formation energy of −0.043 eV per atom and 10.8 Å³ per atom, and is listed with 8 atoms in its primitive cell. On its own mesh of k-points, that structure's gap is zero in r²SCAN."]}, "run_times": {"relaxation_and_ground_state": ["The learned potential PET-OMat, first guess at the structure, which DFT may not use (8 atoms): 12 s on 4 vCPUs (Intel Xeon).", "r²SCAN single point, 7 runs: from 13 s (8 atoms, 150 k-points, spin-polarised) to 55 s (8 atoms, 1,200 k-points, spin-polarised) on 4 vCPUs (Intel Xeon), summing to 3.9 min.", "r²SCAN single point, 4 runs (spin-polarised): from 29 s (16 atoms, 320 k-points, light settings) to 92 s (32 atoms, 160 k-points, light settings) on 16 vCPUs (Intel Xeon), summing to 3.4 min.", "r²SCAN relaxation, 3 runs (spin-polarised, 5 steps): from 23 s (8 atoms, 576 k-points) to 63 s (16 atoms, 320 k-points) on 16 vCPUs (Intel Xeon), summing to 2.3 min.", "r²SCAN single point with band energies (8 atoms, 1,200 k-points, bands at 209 k-points, spin-polarised): 30 s on 16 vCPUs (Intel Xeon).", "Together these used 1.9 vCPU-hours."]}}